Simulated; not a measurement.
{"property": "core-level binding energies and their shifts (XPS)", "surface": "amorphous HfO₂ with 6.7 F per nm²", "species": "SiHMe3 (trimethylsilane), adsorbed whole. 1 of its H is bonded to 1 Hf of the surface.", "structure_from": "r²SCAN+rVV10 in our DFT code relaxed it, after a search with a learned potential. It's the lowest structure found in which the adsorbate stays whole, and its reactions, which may lead lower, weren't searched for. In that functional it lies at -0.87 eV from the clean slab and the free adsorbate.", "series": ["Core levels after adsorption of trimethylsilyl compounds, Me3SiX, on amorphous HfO₂ with 6.7 F per nm², changing the group X", "Core levels after adsorption of the methylsilanes on amorphous HfO₂ with 6.7 F per nm², changing the number of methyl groups"], "slab": "The slab was cut from a glass that the learned potential PET-MAD-S 1.6 quenched from the melt, and that r²SCAN+rVV10 relaxed to zero stress. Its lower part is held, and carries three split water molecules. That potential placed the water, and annealed the slab, and r²SCAN+rVV10 then chose among several forms. The top's F atoms took the places of the hydroxyls from four split water molecules. Here its cell has 55 O, 28 Hf, 8 F, 16 H, Si and 3 C in all, on 1.19 nm², which makes 0.84 of the added species per nm². This is one patch of 1.2 nm² of one glass, whose sites differ from each other and from other patches'. The clean face is metastable, as a rearranged form of a slab of 97 atoms lies about 0.3 eV lower in r²SCAN+rVV10.", "definition": "A binding energy is the energy that takes one electron out of that atom's core shell, with the other electrons relaxed and the nuclei held, as in the main line of an X-ray photoelectron spectrum (XPS). It counts from the clean face's vacuum level, with the substrate's own lines held where they are on the clean face, as spectra are aligned in practice. A measured spectrum counts from the sample's Fermi level, and so lies several eV lower, so it's the distances between the lines here, the substrate's included, that compare with one. A shift is this line less the other, so that a positive one is a higher binding energy. Its initial-state part is the change in the depth of the shell's Kohn–Sham level without a hole, and its final-state part is the rest, which is negative where the hole is better screened. Satellites, multiplets and vibrations are left out.", "method": "Plane-wave PAW DFT in VASP 6.6.1, in r²SCAN, HSE06 and PBEsol, all on that one structure, with a cutoff of 450 eV, real-space projectors, Gaussian smearing of 0.05 eV, the Γ point, and the Coulomb kernel cut off across the vacuum. The PAW files are O, Hf_sv_GW, F, H, Si_GW and C. Each energy is the difference of two self-consistent total energies, with and without the hole (ΔSCF). The hole is spherical and has no spin, and the rest of the core is frozen. The runs have no spin. The electron leaves the slab. Our own classical correction turns the thin slab, with a hole in every cell, into a thick solid with one hole. It treats the hole as a charge in a layered dielectric (after Komsa and Pasquarello, Phys. Rev. Lett. 110, 095505, 2013), whose permittivity is the slab's own answer to a field in r²SCAN. With a hole the bands' fillings are held, with few or no empty bands, so VASP's warnings of too few bands and of their order are expected. The energy is minimised until a step gains under 3 meV, or for at most 16 steps (twice, if those still gain over 30), in PBEsol from the ground state's orbitals, and then in each other functional from the last one's. That aims at the state which grows out of the ground state, though where the hole pulls an empty level down, electrons can drift into it. Charges are Bader's, from critic2, and count the hole's own. They're only a rough guide to a shift, since a hole makes its atom's basin swell, and the border between two atoms of one element moves easily. So a species' gain of Bader electrons overstates what the hole draws from the slab, most of all where its atom is bonded to the surface. A bond here is a distance within about 0.4 Å of the sum of two covalent radii.", "scale": "The calculation gives only differences, so each functional is made to match one measured line of each element, which no shift depends on: Si 2p3/2 at 107.1 eV in SiH4 gas (our estimate from the 107.3 eV that Ozaki et al., 2016 give for Si 2p, which we take for the doublet's centre); C 1s at 290.84 eV in CH4 gas (as given by Wang and Chong, 2025); Hf 4f7/2 at 14.2 eV from the Fermi level in hafnium (as given by the X-Ray Data Booklet), with HSE06 made to match r²SCAN on HfCl4 gas instead; O 1s at 539.9 eV in H2O gas (as given by Ozaki et al., 2016). ", "known_errors": "Our lab check was on OH, water and small molecules on oxides, half of them on TiO₂. r²SCAN missed 14 measured shifts between two lines of one element in one sample by 0.30 eV on average, or 11% of their mean size (HSE06 by 0.31 eV and PBEsol by 0.29 eV), and by 1.1 at most, and had the right sign in 14 of the 14 of 0.2 eV or more. It missed 4 distances between lines of unlike elements by 0.34 eV on average, or 0.16% (HSE06 by 0.26 eV and PBEsol by 0.53 eV), and by 0.5 at most. That met our own marks. It had no case like this one, with such a species on this sort of substrate, so these values' errors may be larger. A transition metal's own line in a compound is less sure: r²SCAN missed 6 measured shifts of Ti, Cr, Fe and Co between gases by 0.45 eV on average, or 18% (HSE06 by 0.30 eV). The scale of Hf is set in a metallic crystal, and carries over to other materials less well. On such scales r²SCAN's binding energies of gases were off from measurements by -0.1 to +0.1 eV for Sn, -1.2 to -0.3 eV for Ti, -1.1 to -0.3 eV for Cr, +0.3 to +0.4 eV for Fe and +0.2 to +0.9 eV for Co (at most 0.3%), and no other element was tested. A distance between such a line and another element's has that error too, and shifts between like compounds should be surer. On the molecules by which we chose the PAW files, r²SCAN's shifts differed on average from those of all-electron PySCF, whose whole core relaxes, by 0.18 eV for Si (7%; 6 molecules; 0.11 eV in the final-state part alone), 0.05 eV for C (1%; 10 molecules; 0.03 eV in the final-state part alone), 0.04 eV for Hf (2%; 3 molecules; 0.25 eV in the final-state part alone) and 0.03 eV for O (2%; 8 molecules; 0.05 eV in the final-state part alone). In tests on a few insulators and semiconductors, a line moved by 0.03 eV on average and 0.16 at most with the holes twice as far apart, at the same coverage (21 holes, in PBEsol); by 0.03 eV on average and 0.10 at most with a thicker slab (9 holes, in PBEsol); by 0.01 eV on average and 0.08 at most with a finer k-mesh (15 holes, in PBEsol); by 0.03 eV on average and 0.13 at most with a cutoff of 600 eV and exact projectors (9 holes, in r²SCAN). Between our thin slabs of one compound, the distance of the substrate's own lines from each other varies by up to about 0.4 eV (0.7 in SrTiO₃). No shift of a surface species from a free molecule was checked against measurements, and such a one also has the error of the face's vacuum level. The lines are for this coverage, and include the field of the species in the other cells. In three PBEsol tests outside metals, a quarter of the coverage moved a line by 0.14 to 0.37 eV, or 14 to 27% of the species' change to the vacuum level. A line also depends on its structure: bonds 0.02 Å shorter moved one molecule's Hf 4f by 0.22 eV.", "substrate": {"about": "Its own lines are of a hole on one atom near the clean slab's middle, which is only 7 Å under its outermost atoms, moved by their initial-state shifts to the mean of that element's atoms there.", "binding_energy_eV": {"Hf 4f7/2": {"r²SCAN": 21.88, "HSE06": 21.89, "PBEsol": 21.55}, "O 1s": {"r²SCAN": 535.63, "HSE06": 535.63, "PBEsol": 535.78}}, "standard_deviation_of_those_atoms'_levels_in_r²SCAN_eV": {"Hf": 0.26, "O": 0.31}, "electronic_permittivity_in_the_slab's_middle_in_r²SCAN": 4.3, "change_of_the_vacuum_level_from_the_clean_face's_in_r²SCAN_eV": -0.63}, "lines": [{"line": "Si 2p3/2", "atom": "Si1", "which_is": "Si in SiHMe3, bonded to H and 3 C", "atoms_like_it_with_itself": 1, "bond_lengths_ang": {"H": [1.51], "C": [1.86, 1.86, 1.86]}, "height_over_the_clean_face's_outermost_heavy_atom_ang": -0.4, "binding_energy_eV": {"r²SCAN": 106.36, "HSE06": 106.42, "PBEsol": 106.29}, "shifts": [{"from": "free SiHMe3's Si bonded to H and 3 C", "eV": {"r²SCAN": 0.39, "HSE06": 0.44, "PBEsol": 0.3}, "initial-state_part_in_r²SCAN_eV": 1.55, "final-state_part_in_r²SCAN_eV": -1.16}], "in_r²SCAN": {"bader_charge_without_and_with_the_hole_e": [2.76, 1.78], "species'_gain_of_bader_electrons_with_the_hole": 0.11, "correction_for_the_hole's_images_already_included_eV": 2.87}}, {"line": "C 1s", "atom": "C2", "which_is": "C in SiHMe3, bonded to 3 H and Si", "atoms_like_it_with_itself": 3, "bond_lengths_ang": {"H": [1.09, 1.09, 1.09], "Si": [1.86]}, "height_over_the_clean_face's_outermost_heavy_atom_ang": -0.6, "binding_energy_eV": {"r²SCAN": 289.89, "HSE06": 289.93, "PBEsol": 289.86}, "shifts": [{"from": "free SiHMe3's C bonded to 3 H and Si", "eV": {"r²SCAN": -0.04, "HSE06": -0.01, "PBEsol": -0.13}, "initial-state_part_in_r²SCAN_eV": 1.15, "final-state_part_in_r²SCAN_eV": -1.19}], "in_r²SCAN": {"bader_charge_without_and_with_the_hole_e": [-0.75, -1.42], "species'_gain_of_bader_electrons_with_the_hole": 0.08, "range_of_the_like_atoms'_initial-state_shifts_from_this_one_eV": [-0.05, 0.06], "correction_for_the_hole's_images_already_included_eV": 2.83}}, {"line": "Hf 4f7/2", "atom": "Hf3", "which_is": "surface Hf bonded to 5 O, F and H", "atoms_like_it_with_itself": 1, "bond_lengths_ang": {"O": [1.96, 2.03, 2.11, 2.16, 2.5], "F": [2.1], "H": [2.18]}, "height_over_the_clean_face's_outermost_heavy_atom_ang": -3.4, "binding_energy_eV": {"r²SCAN": 22.51, "HSE06": 22.53, "PBEsol": 22.13}, "shifts": [{"from": "the substrate's own line", "eV": {"r²SCAN": 0.62, "HSE06": 0.64, "PBEsol": 0.57}, "initial-state_part_in_r²SCAN_eV": 0.58, "final-state_part_in_r²SCAN_eV": 0.04}], "in_r²SCAN": {"bader_charge_without_and_with_the_hole_e": [2.62, 2.75], "correction_for_the_hole's_images_already_included_eV": 2.41}}], "agreement_of_the_functionals": {"shifts_whose_sign_they_agree_on": 2, "shifts_whose_sign_they_disagree_on": 0, "other_shifts_within_0.1_eV_of_zero_in_one_or_more": 1, "their_mean_span": "0.11 eV, or 31% of the shifts' mean size"}, "clean_face's_top_atoms'_binding_energies_in_r²SCAN_eV": ["Hf bonded to 5 O and F, 3.2 Å deep: 22.53", "Hf bonded to 6 O and F, 3.5 Å deep: 22.35", "Hf bonded to 5 F and O, 1.8 Å deep: 23.44", "Hf bonded to 3 O and 4 F, 2.7 Å deep: 22.87", "Hf bonded to 4 O and 2 F, 3.4 Å deep: 22.77"], "structure": {"about": "In Å, with z along the outward normal. The atoms with lines are numbered, and the rest of the species and the slab's nearest atoms follow.", "cell_ang": [[11.045, 0.0, 0.0], [-0.301, 10.819, 0.0], [0.0, 0.0, 25.0]], "atoms": ["Si1 0.00 0.00 0.00", "C2 1.72 0.67 -0.22", "Hf3 -1.28 -1.26 -2.97", "H -0.63 0.07 -1.37", "H 2.31 0.03 -0.89", "H 2.26 0.71 0.73", "H 1.71 1.69 -0.62", "C 0.00 -1.79 0.53", "H -1.00 -2.22 0.48", "H 0.34 -1.87 1.57", "H 0.68 -2.38 -0.08", "C -1.09 1.08 1.05", "H -2.10 0.66 1.13", "H -0.69 1.18 2.06", "H -1.19 2.08 0.62", "O -2.08 -1.90 -4.64", "O -0.28 0.23 -3.93", "F -2.79 -1.39 -1.51", "O 0.74 -1.84 -2.85", "O -2.67 0.39 -3.21", "O -0.91 -3.71 -3.26", "O 3.50 -0.37 -3.16", "O 2.82 3.48 -2.34", "F 4.85 1.09 -1.32", "F -2.29 4.01 -1.27", "Hf 3.89 1.75 -3.06", "Hf 1.65 -0.48 -4.21", "O 1.92 1.60 -3.93", "F -3.85 1.97 -1.39", "Hf -1.69 1.65 -4.60", "Hf -1.39 -3.65 -5.44", "O -4.65 -1.41 -3.66", "F -5.74 -1.54 -1.56", "Hf -4.44 0.05 -2.28", "O -2.23 0.27 -5.99", "Hf 1.23 3.58 -3.60"]}, "run_times": ["the ground state of a slab in VASP, in PBEsol and then r²SCAN and then HSE06, with its answer to a field (111 atoms): 2,712 s on 16 vCPUs (AMD EPYC).", "a core hole of a slab in VASP, in PBEsol and then r²SCAN and then HSE06, 3 runs (111 atoms): 1,368 to 1,866 s each on 16 vCPUs (AMD EPYC, Intel Xeon)."]}